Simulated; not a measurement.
{"material": "amorphous SiO₂/largely crystalline HfO₂ with an oxide layer of 50% La and 50% Lu, at 3.6×10¹⁴ cations/cm²", "family": "thinner and thicker dipole layers between amorphous silica and largely crystalline hafnia", "design": {"dopant": "Lu", "codopant": "La", "share": 50, "cations": 4}, "added_cations_1e14_per_cm2": {"La": 1.81, "Lu": 1.81}, "method": "Learned potentials made this structure. NEP89 quenched the two films, and PET-MAD relaxed them, and then, with every mass set to 25 u, melted the middle of the stack at 5000 K, held it at 3200 K for 4.5 ps, cooled it to 1400 K in 9 ps and then to 100 K, and relaxed it. r²SCAN at 500 eV (PAW, Γ point, dipole correction) then relaxed it for up to 12 steps, towards 0.12 eV/Å. Atoms tagged 0 stayed where the potentials put them, and those tagged 2 moved as one body. The undoped stacks' and crystalline oxides' values were calculated beforehand in the DFT code, with the same PAW files. A threshold shift is the vacuum step of a blank, which is the same stack with a layer of HfO₂, less this stack's. The blank's layer has as many cations as this one. What HSE06 adds to the blank is taken from a blank with eight. No cell was tested for whether bonds still join the silica to the hafnia.", "check_against_measurements": "At this dose the method failed its check. With La, Al and Y, mean shifts from the blank were 0.165 V off, where predicting no shift gives 0.166, though the three came out in the measured order. From the stack with no layer, which wasn't the check's zero, they were 0.05 V off. The measured values were interpolated or scaled from other doses, and the other elements and quantities are unchecked at this one. Measured with La alone, in other stacks: −55 mV for each 10¹⁴/cm² (Suarez-Segovia et al., IEEE Electron Device Letters), and −0.35 V from a cap of unknown dose (Sato et al., VLSI Symposium 2008). No measured shift was compared for Lu.", "limits": "There is no silicon channel, gate metal or fixed charge, and the layer was put at the interface by hand. The potentials have no explicit long-range electrostatics. PET-MAD's energies favour large dipoles more than r²SCAN's do, so it probably exaggerates differences between layers. The slab's free faces can set its gap. The melt's height is fixed by an assumed volume for each oxide, which the added thickness mostly repeats.", "note": "This is one small glass. Its step scatters from glass to glass by 0.6 to 1.2 V, depending on the layer, so only the mean of many is a prediction. A state's shares are as the DFT code divides it among the atoms, and another division would give other shares.", "zero_of_the_shifts": "The blank only adds HfO₂ to HfO₂, which should shift nothing, yet its vacuum step lies 0.21 ± 0.05 V from that of the stack with no layer, for an unknown cause. So the zero of these shifts is unsure by about that much, and those from the blank were mostly more negative than the measured ones.", "threshold_shift_of_all_cells_V": {"mean": -0.319, "standard_error": 0.07, "cells": 128, "mean_from_the_stack_with_no_layer": -0.106}, "r2SCAN": {"vacuum_step_hafnia_less_silica_eV": -1.229, "slab_gap_eV": 4.474, "highest_filled_state_shares": {"Si": 0.0, "O": 0.94, "Hf": 0.04, "Lu": 0.01, "La": 0.01}, "lowest_empty_state_shares": {"Si": 0.01, "O": 0.47, "Hf": 0.43, "Lu": 0.02, "La": 0.06}, "threshold_shift_V": -0.706, "largest_force_left_eV_per_angstrom": 0.09, "dopants": {"La": {"effective_coordination_number": 4.69, "oxygen_bond_angstrom": 2.381, "share_of_its_oxygens_on_Si": 0.4, "share_of_its_oxygens_on_Hf": 0.7}, "Lu": {"effective_coordination_number": 4.74, "oxygen_bond_angstrom": 2.206, "share_of_its_oxygens_on_Si": 0.5, "share_of_its_oxygens_on_Hf": 0.6}}, "Si_O_Si_bridges": 44, "oxygens_on_one_Si": 8, "O_O_bonds": 0}, "structure_from_the_learned_potentials": {"cell_angstrom": [10.5, 10.5, 28.0], "elements": "Si O O O O Si Si O O O Si O Si O O Si Si O Si Si O O O O O O O Si O O Si O O O O O O O Si O Si Si O O Si O Si O O O O Si O O O O Si O O O Si O O Si O O Si O O Si Si Si O Hf Hf O O O O O O O O Hf O Hf O O O O O Hf O Hf O Hf O O O O O Hf Hf O O Hf Hf O O O O O Hf Hf O O O O Hf Hf O O O O Hf Hf O O O O Hf Hf O O Hf Hf O Hf Hf O O O Hf O O O Lu O La Lu La O O O", "tags": "0000010110110111001010101011001011000011011001010110110111100001101001002212221211111122212121211221211122121112221111221221121112222221122122111111111111", "positions_angstrom": [[2.89, 8.423, 5.798], [7.888, 6.806, 6.146], [8.286, 2.009, 7.124], [9.665, 8.575, 5.65], [4.387, 8.602, 5.223], [9.84, 2.006, 10.018], [6.776, 9.222, 8.68], [4.263, 3.867, 9.571], [5.265, 8.109, 15.327], [8.072, 8.752, 7.816], [0.985, 1.497, 14.248], [10.497, 5.846, 10.568], [1.938, 3.24, 6.865], [7.119, 0.197, 9.197], [6.639, 10.369, 11.768], [9.222, 5.1, 9.837], [1.843, 8.073, 8.339], [3.144, 2.26, 6.385], [2.606, 6.806, 13.686], [1.388, 6.0, 6.34], [5.979, 2.116, 10.541], [4.971, 0.527, 5.633], [2.625, 8.124, 12.662], [1.742, 9.541, 5.441], [9.591, 3.538, 9.624], [8.966, 5.626, 8.334], [8.067, 5.166, 10.99], [8.304, 4.575, 12.527], [0.643, 9.047, 7.798], [0.4, 2.81, 6.561], [1.878, 1.212, 11.472], [2.182, 4.626, 6.102], [4.314, 9.305, 11.135], [6.144, 7.932, 12.578], [7.006, 9.18, 5.388], [5.868, 2.868, 6.077], [1.496, 6.551, 7.871], [10.315, 5.756, 6.042], [2.764, 8.838, 11.212], [6.422, 8.337, 9.969], [8.16, 8.385, 6.221], [7.069, 0.938, 10.607], [1.83, 10.142, 11.177], [10.125, 0.452, 6.17], [8.85, 5.644, 6.711], [0.482, 1.896, 11.118], [0.329, 9.528, 6.26], [2.254, 8.02, 9.904], [4.987, 1.571, 8.136], [2.16, 1.407, 13.05], [1.367, 5.901, 13.061], [9.874, 1.693, 7.142], [2.929, 1.943, 10.486], [8.579, 1.414, 10.827], [2.157, 7.042, 5.363], [8.728, 3.039, 15.464], [5.878, 8.919, 11.402], [1.97, 4.295, 11.056], [10.029, 1.061, 13.805], [5.635, 9.435, 7.553], [4.702, 1.822, 6.544], [6.578, 3.609, 8.439], [3.113, 8.473, 7.415], [0.75, 5.085, 11.803], [1.729, 0.592, 15.398], [1.97, 3.516, 8.45], [2.727, 3.453, 9.888], [10.328, 1.296, 8.627], [8.047, 4.34, 6.247], [5.408, 2.782, 9.188], [7.188, 3.207, 6.969], [5.518, 9.542, 5.939], [3.475, 2.187, 20.95], [10.474, 0.716, 22.343], [1.569, 7.665, 17.091], [6.97, 2.186, 20.954], [5.219, 4.674, 22.72], [5.225, 7.115, 22.77], [5.25, 8.81, 19.061], [5.226, 9.923, 22.716], [1.763, 0.835, 18.71], [7.15, 8.905, 17.188], [8.778, 8.818, 19.133], [3.467, 10.122, 18.649], [5.337, 1.379, 15.175], [0.036, 4.983, 18.632], [10.471, 4.714, 20.762], [10.469, 7.438, 20.957], [10.479, 9.965, 20.758], [6.809, 3.592, 17.179], [1.727, 9.92, 22.714], [5.449, 7.744, 17.274], [3.472, 4.715, 20.764], [3.454, 4.629, 18.645], [10.472, 2.189, 20.956], [6.863, 4.957, 18.569], [1.698, 8.793, 19.033], [3.472, 7.435, 20.96], [8.72, 4.674, 22.718], [8.723, 3.642, 19.057], [6.976, 7.433, 20.951], [1.733, 2.055, 16.997], [8.733, 7.543, 17.515], [4.946, 6.022, 18.271], [1.726, 1.862, 22.766], [3.475, 0.716, 22.341], [5.309, 2.11, 17.084], [8.718, 7.118, 22.777], [8.745, 6.107, 18.889], [7.215, 1.088, 16.98], [0.087, 3.683, 17.16], [3.478, 9.96, 20.759], [6.973, 5.968, 22.347], [8.721, 3.304, 21.245], [7.065, 6.398, 16.956], [8.75, 0.88, 19.008], [3.44, 8.689, 17.122], [10.257, 6.269, 16.733], [6.971, 0.718, 22.345], [8.722, 8.554, 21.242], [5.292, 0.831, 18.713], [1.72, 4.67, 22.718], [8.726, 9.927, 22.71], [3.472, 3.383, 17.069], [8.74, 2.385, 17.44], [1.722, 8.551, 21.242], [10.405, 8.825, 17.115], [1.145, 2.967, 14.972], [5.206, 3.609, 19.148], [5.22, 1.867, 22.772], [5.221, 3.306, 21.245], [5.225, 8.552, 21.243], [1.716, 7.112, 22.772], [6.973, 9.964, 20.762], [10.468, 5.966, 22.348], [7.071, 10.3, 18.663], [1.689, 3.613, 19.139], [1.723, 3.304, 21.242], [3.469, 5.966, 22.35], [1.887, 6.043, 18.247], [8.72, 1.866, 22.772], [6.973, 4.711, 20.763], [10.477, 10.258, 18.641], [7.975, 5.603, 13.732], [2.095, 7.34, 15.145], [4.001, 6.045, 13.707], [10.133, 4.506, 15.152], [7.573, 3.181, 12.775], [3.872, 10.156, 14.976], [5.99, 6.583, 14.065], [7.779, 1.464, 14.161], [3.557, 0.851, 16.988], [10.014, 4.324, 12.634], [10.346, 1.159, 17.115]]}, "structure_after_r2SCAN": {"cell_angstrom": [10.5, 10.5, 28.0], "elements": "Si O O O O Si Si O O O Si O Si O O Si Si O Si Si O O O O O O O Si O O Si O O O O O O O Si O Si Si O O Si O Si O O O O Si O O O O Si O O O Si O O Si O O Si O O Si Si Si O Hf Hf O O O O O O O O Hf O Hf O O O O O Hf O Hf O Hf O O O O O Hf Hf O O Hf Hf O O O O O Hf Hf O O O O Hf Hf O O O O Hf Hf O O O O Hf Hf O O Hf Hf O Hf Hf O O O Hf O O O Lu O La Lu La O O O", "tags": "0000010110110111001010101011001011000011011001010110110111100001101001002212221211111122212121211221211122121112221111221221121112222221122122111111111111", "positions_angstrom": [[2.89, 8.423, 5.798], [7.888, 6.806, 6.146], [8.286, 2.009, 7.124], [9.665, 8.575, 5.65], [4.387, 8.602, 5.223], [9.84, 2.016, 10.015], [6.776, 9.222, 8.68], [4.277, 3.858, 9.567], [5.18, 8.383, 15.042], [8.072, 8.752, 7.816], [0.923, 1.511, 14.169], [10.585, 5.867, 10.519], [1.938, 3.24, 6.865], [7.14, 0.193, 9.187], [6.671, 10.333, 11.755], [9.279, 5.135, 9.821], [1.843, 8.073, 8.339], [3.144, 2.26, 6.385], [2.669, 6.776, 13.649], [1.388, 6.0, 6.34], [5.962, 2.076, 10.537], [4.971, 0.527, 5.633], [2.623, 8.032, 12.58], [1.742, 9.541, 5.441], [9.614, 3.557, 9.643], [8.966, 5.626, 8.334], [8.113, 5.3, 10.936], [8.324, 4.676, 12.449], [0.643, 9.047, 7.798], [0.4, 2.81, 6.561], [1.888, 1.169, 11.416], [2.182, 4.626, 6.102], [4.364, 9.268, 11.196], [6.285, 7.822, 12.511], [7.006, 9.18, 5.388], [5.868, 2.868, 6.077], [1.496, 6.551, 7.871], [10.315, 5.756, 6.042], [2.813, 8.797, 11.181], [6.42, 8.318, 9.944], [8.16, 8.385, 6.221], [7.074, 0.92, 10.598], [1.877, 10.099, 11.127], [10.125, 0.452, 6.17], [8.85, 5.644, 6.711], [0.493, 1.861, 11.094], [0.329, 9.528, 6.26], [2.308, 7.984, 9.878], [4.987, 1.571, 8.136], [2.159, 1.348, 13.002], [1.411, 5.82, 13.073], [9.874, 1.693, 7.142], [2.937, 1.907, 10.438], [8.566, 1.443, 10.824], [2.157, 7.042, 5.363], [8.767, 3.262, 15.207], [5.938, 8.863, 11.406], [2.015, 4.265, 11.049], [9.989, 1.062, 13.69], [5.635, 9.435, 7.553], [4.702, 1.822, 6.544], [6.578, 3.609, 8.439], [3.113, 8.473, 7.415], [0.8, 5.076, 11.755], [1.644, 0.638, 15.338], [1.97, 3.516, 8.45], [2.748, 3.429, 9.869], [10.328, 1.296, 8.627], [8.047, 4.34, 6.247], [5.419, 2.772, 9.19], [7.188, 3.207, 6.969], [5.518, 9.542, 5.939], [3.443, 2.563, 20.651], [10.442, 1.092, 22.044], [1.533, 7.987, 16.881], [6.938, 2.562, 20.655], [5.188, 5.05, 22.42], [5.194, 7.491, 22.471], [5.215, 9.175, 18.774], [5.194, 10.299, 22.417], [1.735, 1.159, 18.468], [7.093, 9.238, 16.891], [8.731, 9.164, 18.825], [3.445, 10.491, 18.36], [5.331, 1.635, 14.904], [-0.023, 5.336, 18.336], [10.44, 5.09, 20.463], [10.437, 7.814, 20.658], [10.448, 10.342, 20.459], [6.773, 3.937, 16.858], [1.695, 10.297, 22.414], [5.379, 8.105, 16.989], [3.44, 5.091, 20.465], [3.422, 4.986, 18.35], [10.44, 2.565, 20.657], [6.807, 5.296, 18.249], [1.662, 9.138, 18.751], [3.441, 7.812, 20.661], [8.688, 5.05, 22.419], [8.692, 4.01, 18.758], [6.945, 7.81, 20.652], [1.711, 2.415, 16.814], [8.679, 7.882, 17.196], [4.92, 6.368, 17.955], [1.695, 2.238, 22.467], [3.443, 1.092, 22.042], [5.268, 2.444, 16.775], [8.687, 7.494, 22.478], [8.633, 6.466, 18.569], [7.2, 1.42, 16.691], [0.082, 4.015, 16.888], [3.447, 10.336, 20.46], [6.941, 6.344, 22.048], [8.689, 3.68, 20.946], [6.992, 6.729, 16.523], [8.708, 1.225, 18.744], [3.401, 9.041, 16.855], [10.224, 6.583, 16.514], [6.94, 1.094, 22.046], [8.69, 8.93, 20.943], [5.276, 1.19, 18.414], [1.688, 5.046, 22.419], [8.695, 10.303, 22.411], [3.459, 3.758, 16.77], [8.719, 2.712, 17.18], [1.69, 8.928, 20.943], [10.355, 9.135, 16.836], [1.114, 3.033, 14.773], [5.18, 3.973, 18.85], [5.188, 2.243, 22.473], [5.19, 3.682, 20.946], [5.194, 8.928, 20.944], [1.684, 7.489, 22.473], [6.941, 10.34, 20.462], [10.436, 6.342, 22.049], [7.042, 10.642, 18.372], [1.672, 3.923, 18.818], [1.692, 3.68, 20.943], [3.438, 6.342, 22.05], [1.843, 6.39, 18.048], [8.689, 2.243, 22.473], [6.942, 5.088, 20.464], [10.437, 10.581, 18.353], [8.174, 5.711, 13.691], [2.117, 7.368, 15.052], [4.08, 6.049, 13.732], [10.162, 4.763, 14.877], [7.471, 3.357, 12.647], [3.803, 10.451, 14.694], [6.084, 6.638, 14.156], [7.751, 1.615, 14.034], [3.532, 1.243, 16.72], [10.023, 4.319, 12.51], [10.32, 1.5, 16.89]]}, "run_times": ["melt and quench of 2 cells with the learned potential PET-MAD, 64 runs (154 atoms): 2,233 to 4,545 s each on 4 vCPUs (AMD EPYC, Intel Xeon).", "r²SCAN relaxation, 128 runs (154 atoms): 103 to 852 s each on 16 vCPUs (AMD EPYC, Intel Xeon).", "HSE06 single point, 4 runs (154 atoms): 422 to 694 s each on 16 vCPUs (AMD EPYC)."]}